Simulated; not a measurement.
{"formula": "MgCdO2", "space_group": "Cm", "property": "point defect", "of": {"defect": "interstitial Cd"}, "method": {"name": "DD-RSH-CAM supercell at one k-point, with the atoms held where r²SCAN left them after a search in PBEsol, and corrected for its size", "program": "VASP 6.6.1, with our DFT code for the band gap and the permittivities, and pydefect 0.10.1 for the correction"}, "notes": ["Charges from +2 to 0 were calculated, in a supercell of 72 atoms whose images lie 10.1 Å apart. There, at one mean-value k-point, away from Γ, VASP relaxed eight defect structures with PBEsol, and then, with r²SCAN, the best at each charge that the defect held. A relaxation stops, often at its first step in the second functional, once it is predicted to gain under 4 meV more in the first or 8 meV in the second, and that gain is counted. One that runs out of steps may have up to 50 meV left. The size correction (after Kumagai and Oba) uses a static permittivity of 7.3 to 8.1 by axis.", "Each charge's spin was chosen at a k-point that splits degenerate levels, and in PBEsol unless another came close there, so a higher one may be the true one. Only its likeliest places were calculated, so a lower one may have been missed. Only the nearest neighbours are listed, so longer bonds may be left out.", "In our tests on nine oxides of Zn, Cd or main-group metals, DD-RSH-CAM's gap was always wider than the measured one, by 0.7 eV on average. So this gap may be too wide, and levels may lie nearer one edge or both than is given.", "The remaining notes are on the crystal's structure and ground state.", "The gap of an oxide of Zn, Cd, In or tetravalent Sn in r²SCAN is often half the real one."], "caution": "Some of these results are doubtful; see the notes after them.", "values": {"host_band_gap_eV": 3.74, "stable_charges": [2, 1, 0], "further_charges_may_be_stable": true, "transition_levels": [{"charges": "+2/+1", "above_valence_band_eV": null, "below_conduction_band_eV": null}, {"charges": "+1/0", "above_valence_band_eV": null, "below_conduction_band_eV": null}]}, "structure": {"cell": {"a": 11.229, "b": 3.363, "c": 5.952, "beta": 99.67}, "sites": [["Mg", "2a", 0, 0, 0], ["Mg", "2a", 0.2581, 0, 0.7583], ["Cd", "2a", 0.5074, 0, 0.5137], ["Cd", "2a", 0.7488, 0, 0.2342], ["O", "2a", 0.0811, 0, 0.7308], ["O", "2a", 0.3088, 0, 0.4593], ["O", "2a", 0.549, 0, 0.1668], ["O", "2a", 0.8222, 0, 0.9148]], "relaxed_in": "r²SCAN", "starting_structure": "a calculated one from the Alexandria database"}, "ground_state": {"method": "r²SCAN", "program": "our DFT code", "energy_above_hull_meV_per_atom": 121, "magnetic_order": "none"}, "notes_on_the_results": {"notes": ["VASP then ran DD-RSH-CAM on three of the defect's structures and on the perfect cell, with the atoms held. Those are the states that were stable in r²SCAN or might become so, and the hybrid hasn't tested any other charge. The valence-band top is the perfect cell's highest level, moved by r²SCAN's step from its k-point to the true top, and the gap of 3.7 eV is DD-RSH-CAM's by our DFT code. DD-RSH-CAM's share of exact exchange falls from 100% at short range to 26% at long range, which is the inverse of the crystal's electronic permittivity, and is half way between at 0.4 Å.", "A carrier that is widely spread in r²SCAN isn't shown to be localised in the hybrid. In so small a cell its exchange with itself and the size correction then make its level too deep, so that isn't settled.", "As the Fermi level rises through the gap, the defect's charge goes from +2 to +1, then 0. (+2/+1) isn't settled, and came out 3.00 eV above the valence-band top and 0.74 eV below the conduction-band bottom. (+1/0) isn't settled, and came out 3.57 eV above the valence-band top and 0.17 eV below the conduction-band bottom. No negative state was found to be stable in the gap.", "Counting from the valence-band top, the study from r²SCAN's energies, in HSE06's gap of 2.4 eV, has (+2/+1) not settled; (+1/0) not settled. Not all of that study's levels are settled.", "At a charge of +2, it has 4 O at 2.05 to 2.46 Å, and one Cd atom has moved 1.5 Å away from it. At a charge of +1, with one unpaired electron and 85% of the atoms' spin on four O and two Cd, it has 4 O at 2.11 to 2.43 Å, and one Cd atom has moved 1.3 Å away from it. At a charge of 0, it has 4 O at 2.18 to 2.42 Å and 1 Cd at 2.57 Å, and one Cd atom has moved 1.2 Å away from it.", "At a charge of +1 the structure wasn't relaxed in the hybrid, and may spread the electron too far in so polar a crystal, so its level may be deeper.", "No run was made at a negative charge, since the search stops where PBEsol shows no level of the defect's own for more electrons, so such a state isn't ruled out.", "The remaining notes are on the crystal's structure and ground state.", "Another structure of this formula, one from OQMD in space group R-3m, lies 62 meV per atom below the crystal."], "on_the_method": {"known_error": "This sort of defect wasn't checked systematically, but donors' levels deeper than 0.1 eV were 0.4 eV from measured ones on average, and anion vacancies' 0.2 eV."}}, "run_times": {"this_property": ["Our DFT code, r²SCAN DFPT permittivity and Born charges with their ground state (8 atoms, 216 k-points, further k-points of its own for the field's response): 75 s on 16 vCPUs (AMD EPYC).", "Our DFT code, RPA@r²SCAN dielectric matrix at one q-point with its ground state (8 atoms, 6 k-points, 995 empty bands, 150 eV screening cutoff): 15 s on 16 vCPUs (AMD EPYC).", "Our DFT code, DD-RSH-CAM single point (8 atoms, 128 k-points): 70 s on 16 vCPUs (Intel Xeon).", "Our DFT code, r²SCAN single point (8 atoms, 80 k-points): 5 s on 4 vCPUs (AMD EPYC).", "Our DFT code, HSE06 single point (8 atoms, 128 k-points): 41 s on 16 vCPUs (AMD EPYC).", "Our DFT code, r²SCAN single point with band energies (8 atoms, 225 k-points, bands at 4 k-points): 7 s on 4 vCPUs (AMD EPYC).", "Our DFT code, r²SCAN DFPT Γ-point phonons, permittivity and Born charges with their ground state (8 atoms, 216 k-points, further k-points of its own for the field's response): 83 s on 16 vCPUs (AMD EPYC).", "pydefect, finite-size charge corrections, 13 runs: 2 to 3 s each on 4 vCPUs (AMD EPYC), summing to 35 s.", "Its runs, timed or not, include those on the perfect crystal, and the semilocal search for the defect's structures."]}}